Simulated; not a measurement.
{"compound": "TiBr4", "formula": "Br4Ti", "g_per_mol": 367.5, "ligands_with_charges_guessed_from_their_bond_lengths": {"Br": "[Br-], bound by 1 Br"}, "crystal": "The start is a measured structure (Troyanov et al., 1990, Zhurnal Neorganicheskoi Khimii 35 882; COD 1535632). As it's used here, it's in Pa-3 and is made of molecules, with 8 Br4Ti in a primitive cell.", "method": "Plane-wave PAW DFT in VASP 6.6.1, at 520 eV, without spin–orbit coupling. rev-vdW-DF2 relaxed the crystal, with its cell and in its starting symmetry unless a mode at Γ proved clearly unstable, and the free molecule. r²SCAN-D4, r²SCAN+rVV10 and, in all but the dearest crystals, PBE0-D4 are single points on those structures. The compound is taken to stay this crystal and to evaporate whole: melting, other crystal forms, the loss of a ligand and decomposition weren't calculated, so a value doesn't show that it can be sublimed. Each molecule is in a cube that keeps it over 9 Å from its images, with a dipole correction. The crystal's k-mesh is 2×2×2 for its energies, in a primitive cell of 11.1×11.1×11.1 Å. PBE0's exact exchange is cut off at 7 Å in both phases. No larger or smaller molecule was tried in the vapour. Every method shares rev-vdW-DF2's harmonic vibrations. The crystal has no thermal expansion or disorder, which overstates the entropy of sublimation and the pressure. The gas is ideal, with one conformer and any mirror image. Above its melting point the real pressure is the liquid's, which is lower. The vibrations come from finite differences, of 0.015 Å in the gas and 0.015 Å in the crystal, in a cell of 40 atoms at one k-point, with Phonopy and no dipole–dipole correction. Imaginary modes count as real, and none as under 8 cm⁻¹.", "known_errors": ["In a check against measurements, rev-vdW-DF2 met our marks for enthalpies and temperatures, but missed our mark for changes between like compounds. They're mostly halides, carbonyls, cyclopentadienyls and β-diketonates, with no amide or alkoxide. Some vibrations, single points and gases' shapes were redone after its first scores.", "On 69 measured crystals the enthalpy's mean error was 13% in rev-vdW-DF2, 13% in r²SCAN-D4, 19% in r²SCAN+rVV10 and 11% in PBE0-D4, with biases of +8%, +3%, +17% and +3%. Part of that is the measurements', as two of one compound differ by 13% on average, in the 39 that have several. In rev-vdW-DF2 the change between 92 like pairs was off by 14 kJ/mol (81% of its mean size), with the right sign in 40 of the 53 changes of 10 kJ/mol or more.", "On 29, the kelvins at which a measured pressure is reached were off by 8%, 12%, 8% and 12%, in that order of methods, and the pressures by a mean 1.0, 1.6, 1.0 and 1.7 powers of ten. For the 16 metal-organics, hypothetical packings included, log10 of the calculated pressure over the measured one averaged +1.2, +1.9, +0.1 and +2.4, and 9 M(acac)3's entropies of sublimation were 12 to 20% too high, which r²SCAN+rVV10's high enthalpies offset.", "Hypothetical packings were off by 24% in 25 enthalpies and 15% in 6 temperatures, in rev-vdW-DF2. The worst temperature, ZrBr4's, was off by -44%.", "A second DFT program, our DFT code, repeated 44 early crystals' static energies on the same structures. It differed by a mean 1.5% in r²SCAN+rVV10, but was always lower in rev-vdW-DF2: by 4 to 7% for compounds with carbon, and by up to 18% for halides.", "In small crystals, 680 eV (six tested) or finer grids (five) moved the static energies by 0.6% at most. Another 3 Å on the least vacuum and the mesh's least repeat (eleven) moved them by up to 0.3%, or 2% in SbI3. A larger cell for the vibrations moved six crystals' entropies by up to 1.6%, and their lowest optical modes by up to 7%, but in 39 whose first cell had forces of over 0.04 eV/Å it moved the entropy by up to 6%, and in 17 of those a low mode by 10 to 58%. ", "For a random 30 early molecules of over 35 atoms, a longer search of the gas's shapes, from another seed, gained at most 0.6 kJ/mol (0.3% of the static energy). "], "spin": {"net_unpaired_electrons": "0", "about": "No other spin of the crystal's own molecule was calculated."}, "sublimation": [{"change": "TiBr4, crystal → TiBr4, gas", "static_energy_kJ_per_mol": {"rev-vdW-DF2": 63.9, "r²SCAN-D4": 55.0, "r²SCAN+rVV10": 62.9, "PBE0-D4": 72.5, "range": "17.5 kJ/mol, 28% of their mean size"}, "enthalpy_at_298_K_kJ_per_mol": {"rev-vdW-DF2": 59.0, "r²SCAN-D4": 50.0, "r²SCAN+rVV10": 58.0, "PBE0-D4": 67.5, "range": "17.5 kJ/mol, 30% of their mean size"}, "entropy_at_298_K_and_1_bar_J_per_mol_K": 161, "zero_point_change_kJ_per_mol": -1.3}], "vapour_pressure_over_the_crystal": {"°C": [-50, 0, 25, 50], "log10_Pa": {"rev-vdW-DF2": [-0.5, 2.1, 3.1, 3.9], "r²SCAN-D4": [1.6, 3.8, 4.6, 5.3], "r²SCAN+rVV10": [-0.2, 2.3, 3.2, 4.0], "PBE0-D4": [-2.5, 0.5, 1.6, 2.5], "range": [4.1, 3.3, 3.0, 2.8]}, "K_at_which_it_is_133_Pa_(1_Torr)": {"rev-vdW-DF2": 274, "r²SCAN-D4": 233, "r²SCAN+rVV10": 269, "PBE0-D4": 313, "range": "80 K, 29% of their mean size"}}, "parts_of_the_first_static_energy_kJ_per_mol": {"parting_the_rigid_molecules_in_rev-vdW-DF2": 63.9, "their_relaxing_in_the_gas_in_rev-vdW-DF2": 0.0, "the_D4_term_of_r²SCAN-D4": 34.9, "the_D4_term_of_PBE0-D4": 80.5}, "in_rev-vdW-DF2": {"mean_bonds_Å": {"measured": {"Ti–Br": 2.293}, "relaxed_crystal": {"Ti–Br": 2.332}, "gas": {"Ti–Br": 2.331}}, "crystal": {"density_g_per_cm3": 3.525, "short_contacts_between_molecules_Å": {"Br···Br": 3.92}, "lowest_optical_modes_at_Γ_cm-1": "26 28 28 30 30 30 30 30 30 30 30 30", "space_group": "Pa-3", "hall_symbol": "-P 2ac 2ab 3", "cell_Å_and_degrees": [11.147, 11.147, 11.147, 90.0, 90.0, 90.0], "fractional_sites": "Br 0.2494 0.2494 0.2494; Br 0.0098 0.0057 0.2492; Ti 0.1287 0.1287 0.1287"}, "gas": {"TiBr4": {"search": "The learned potential OrbMol-v2 relaxed 8 shaken starts, with any groups turned, and no other isomer tried. DFT relaxed the shape that it has in the crystal's start, and the potential's lowest. They ended within 0.3 kJ/mol.", "ligand_atoms_at_bonding_distance": "Ti has 4 Br", "dipole_D": 0.0, "symmetry_within_0.3_Å": {"symmetry_number": 12}, "lowest_modes_cm-1": "68 68 85 85 85 223 382 382 382", "structure_Å": "Br 1.039 1.517 1.432; Br -1.428 1.146 -1.442; Br -1.228 -1.535 1.252; Br 1.617 -1.128 -1.242; Ti 0.000 0.000 0.000"}}}, "run_times": ["r²SCAN single point on a molecule, to choose its spin, in VASP (5 atoms): 35 s on 16 vCPUs (AMD EPYC).", "rev-vdW-DF2 relaxation of a crystal and its cell in VASP (40 atoms): 457 s on 16 vCPUs (AMD EPYC).", "rev-vdW-DF2 force constants of a crystal by finite differences in VASP (40 atoms): 353 s on 16 vCPUs (AMD EPYC).", "phonons and free energies from the force constants, in Phonopy (40 atoms): 3 s on 4 vCPUs (AMD EPYC).", "single points on a crystal, up to r²SCAN+rVV10, in VASP (40 atoms): 799 s on 16 vCPUs (Intel Xeon).", "single points on a crystal, up to PBE0, in VASP (40 atoms): 2,049 s on 16 vCPUs (Intel Xeon).", "rev-vdW-DF2 single point on a molecule in its crystal's shape, in VASP (5 atoms): 54 s on 16 vCPUs (AMD EPYC).", "a search of a molecule's shapes, with the learned potential OrbMol-v2 (5 atoms): 10 s on 8 vCPUs (AMD EPYC).", "rev-vdW-DF2 relaxation of a molecule in VASP, 2 runs (5 atoms): 107 to 137 s each on 16 vCPUs (AMD EPYC).", "rev-vdW-DF2 force constants of a molecule by finite differences in VASP (5 atoms): 336 s on 16 vCPUs (AMD EPYC).", "single points on a molecule, up to r²SCAN+rVV10, in VASP (5 atoms): 177 s on 16 vCPUs (AMD EPYC).", "single points on a molecule, up to PBE0, in VASP (5 atoms): 80 s on 16 vCPUs (AMD EPYC)."]}